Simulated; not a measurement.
{"material": "amorphous SiO₂/largely crystalline HfO₂ with an oxide layer of 75% Ba and 25% Ga", "family": "dipole layers between amorphous silica and largely crystalline hafnia", "design": {"dopant": "Ba", "codopant": "Ga", "share": 25}, "added_cations_1e14_per_cm2": {"Ba": 5.44, "Ga": 1.81}, "method": "Learned potentials made this structure. NEP89 quenched the two films, and PET-MAD relaxed them, and then, with every mass set to 25 u, melted the middle of the stack at 5000 K, held it at 3200 K for 4.5 ps, cooled it to 1400 K in 9 ps and then to 100 K, and relaxed it. r²SCAN at 500 eV (PAW, Γ point, dipole correction) then relaxed it for up to 12 steps, towards 0.12 eV/Å. Atoms tagged 0 stayed where the potentials put them, and those tagged 2 moved as one body. The undoped stacks' and crystalline oxides' values were calculated beforehand in the DFT code, with the same PAW files. A threshold shift is the vacuum step of a blank, which is the same stack with a layer of HfO₂, less this stack's.", "check_against_measurements": "This method missed its check: for six elements, differences between mean shifts were 0.32 V off, where 0.25 was allowed and predicting no change gives 0.44. That supports a large change's direction, and not its size. The other quantities are unchecked. No measured shift was compared for Ba. No measured shift was compared for Ga.", "limits": "There is no silicon channel, gate metal or fixed charge, and the layer was put at the interface by hand. The potentials have no explicit long-range electrostatics. PET-MAD's energies favour large dipoles more than r²SCAN's do, so it probably exaggerates differences between layers. The slab's free faces can set its gap. The melt's height is fixed by an assumed volume for each oxide, which the added thickness mostly repeats.", "note": "This is one small glass. Its step scatters from glass to glass by 0.6 to 1.2 V, depending on the layer, so only the mean of many is a prediction. A state's shares are as the DFT code divides it among the atoms, and another division would give other shares.", "zero_of_the_shifts": "The blank only adds HfO₂ to HfO₂, which should shift nothing, yet its vacuum step lies 0.26 ± 0.05 V from that of the stack with no layer, for an unknown cause. So the zero of these shifts is unsure by about that much, and those from the blank were mostly more negative than the measured ones.", "threshold_shift_of_all_cells_V": {"mean": -0.986, "standard_error": 0.088, "cells": 128, "mean_from_the_stack_with_no_layer": -0.721}, "r2SCAN": {"vacuum_step_hafnia_less_silica_eV": 1.348, "slab_gap_eV": 2.328, "highest_filled_state_shares": {"O": 0.93, "Si": 0.0, "Hf": 0.01, "Ba": 0.03, "Ga": 0.02}, "lowest_empty_state_shares": {"O": 0.7, "Si": 0.25, "Hf": 0.0, "Ba": 0.04, "Ga": 0.0}, "threshold_shift_V": -2.713, "largest_force_left_eV_per_angstrom": 0.076, "dopants": {"Ba": {"effective_coordination_number": 5.13, "oxygen_bond_angstrom": 2.689, "share_of_its_oxygens_on_Si": 0.48, "share_of_its_oxygens_on_Hf": 0.55}, "Ga": {"effective_coordination_number": 3.4, "oxygen_bond_angstrom": 1.817, "share_of_its_oxygens_on_Si": 0.29, "share_of_its_oxygens_on_Hf": 0.57}}, "Si_O_Si_bridges": 43, "oxygens_on_one_Si": 10, "O_O_bonds": 0}, "structure_from_the_learned_potentials": {"cell_angstrom": [10.5, 10.5, 30.0], "elements": "O O O O O Si Si O Si Si Si Si O O O O O O Si O O O Si O Si Si O Si Si O O O O O O Si O O O O Si O O O O Si Si Si O O O Si Si Si O O O O O O O Si O O O Si O O Si Si O O Hf O O O Hf Hf O O O O Hf O O Hf O O Hf O Hf O O O Hf O O O O O Hf Hf O O O O O O O Hf O O O O O O O Hf Hf Hf Hf O O O O O Hf O O Hf Hf O O Hf Hf O O Hf Hf O Hf Hf O O O O Ba O Ba Ba Ba O O O O Ga Ga Ba O O Ba", "tags": "00011101110100101100001110110011101000110001010010101100001001111000111112211211212111211122221112222112222221121112112221112222221211211211122111111111111111111", "positions_angstrom": [[0.65, 7.372, 8.89], [7.923, 1.244, 9.119], [8.606, 9.774, 6.106], [4.113, 1.216, 12.392], [3.267, 9.888, 10.658], [8.194, 6.398, 10.132], [7.054, 9.508, 6.549], [6.869, 5.941, 11.024], [7.898, 2.84, 9.446], [2.216, 4.145, 14.504], [3.577, 5.791, 7.481], [1.879, 6.777, 12.719], [9.646, 9.429, 8.414], [1.666, 3.479, 5.554], [8.869, 7.869, 10.399], [0.365, 2.667, 7.652], [0.38, 6.458, 12.138], [4.454, 4.698, 11.002], [6.63, 6.561, 7.284], [2.725, 1.775, 7.176], [2.504, 6.864, 6.882], [7.392, 6.573, 8.729], [2.588, 1.426, 13.056], [1.568, 0.988, 11.818], [6.096, 4.425, 11.13], [6.426, 0.661, 8.856], [5.533, 0.565, 10.172], [8.463, 3.095, 12.34], [10.016, 9.482, 6.846], [9.395, 3.806, 5.782], [8.82, 2.857, 10.739], [9.428, 5.374, 10.237], [5.462, 9.315, 12.03], [0.58, 0.2, 6.663], [6.241, 9.837, 15.15], [1.262, 1.297, 7.665], [8.175, 3.65, 8.094], [7.003, 2.709, 5.855], [6.438, 3.501, 9.846], [2.44, 3.001, 13.307], [0.353, 3.848, 6.506], [1.536, 0.612, 9.094], [5.041, 6.431, 7.573], [2.466, 0.532, 14.372], [3.737, 4.37, 6.735], [6.884, 6.888, 17.134], [5.783, 1.675, 6.164], [3.136, 2.977, 6.17], [6.902, 3.763, 12.364], [4.432, 2.27, 5.437], [8.557, 1.849, 13.27], [7.929, 3.869, 6.508], [2.898, 5.191, 10.548], [1.731, 10.482, 10.58], [6.676, 9.743, 8.122], [6.801, 7.912, 6.379], [5.627, 1.62, 7.799], [6.175, 0.134, 5.723], [2.406, 5.614, 13.684], [0.434, 5.36, 7.122], [0.163, 8.031, 6.429], [10.197, 8.492, 9.621], [0.575, 9.323, 10.681], [0.784, 4.061, 15.153], [1.924, 8.269, 13.228], [0.928, 6.899, 7.335], [2.892, 5.455, 8.913], [7.207, 5.324, 6.397], [4.629, 0.029, 11.446], [10.499, 5.038, 11.47], [2.838, 6.639, 11.318], [10.272, 5.846, 18.533], [8.45, 9.03, 20.729], [1.567, 0.204, 22.55], [10.311, 8.309, 24.56], [6.629, 1.798, 20.9], [1.498, 9.172, 14.957], [3.314, 1.621, 23.033], [8.25, 7.607, 16.597], [10.237, 9.664, 17.571], [6.816, 0.251, 24.505], [7.053, 7.004, 20.954], [10.312, 6.869, 23.036], [0.897, 7.562, 16.038], [3.672, 2.037, 20.787], [8.543, 2.571, 20.287], [5.063, 7.984, 22.746], [1.477, 7.643, 19.033], [1.967, 8.847, 20.594], [8.614, 0.378, 19.707], [5.064, 9.457, 24.135], [8.574, 5.455, 22.551], [3.313, 0.251, 24.506], [8.56, 7.981, 22.749], [0.059, 0.285, 19.116], [8.414, 2.736, 18.366], [9.904, 4.237, 20.409], [6.81, 8.31, 24.563], [5.063, 2.735, 22.743], [6.815, 5.5, 24.505], [5.064, 4.206, 24.134], [1.732, 2.423, 20.081], [7.338, 5.474, 17.857], [10.316, 5.5, 24.51], [3.314, 5.502, 24.508], [3.314, 8.311, 24.561], [8.574, 0.204, 22.551], [1.566, 5.454, 22.551], [10.316, 0.249, 24.508], [5.293, 7.659, 20.091], [5.35, 3.336, 18.496], [8.564, 2.732, 22.748], [2.961, 6.973, 20.962], [10.434, 1.763, 20.914], [3.977, 9.223, 20.326], [1.563, 7.982, 22.75], [6.498, 9.462, 20.438], [10.108, 7.632, 17.529], [3.312, 6.872, 23.035], [6.811, 6.871, 23.036], [1.564, 9.456, 24.136], [4.863, 5.758, 19.645], [1.992, 0.226, 19.75], [0.811, 2.035, 18.384], [5.068, 0.208, 22.55], [10.315, 3.06, 24.558], [8.564, 9.455, 24.135], [6.812, 3.061, 24.559], [1.566, 2.732, 22.746], [1.566, 4.206, 24.135], [8.616, 5.769, 19.954], [3.316, 3.06, 24.56], [6.004, 7.817, 18.206], [1.184, 5.816, 20.112], [6.813, 1.622, 23.035], [10.151, 6.792, 21.029], [6.977, 2.609, 16.08], [8.567, 4.206, 24.135], [5.092, 0.47, 20.191], [8.684, 7.863, 19.168], [5.215, 3.973, 20.303], [10.315, 1.619, 23.034], [5.065, 5.457, 22.549], [2.371, 4.267, 19.695], [5.776, 6.835, 15.908], [7.221, 4.262, 20.402], [8.193, 9.819, 13.446], [3.426, 4.063, 15.55], [4.557, 1.778, 16.109], [7.436, 10.293, 17.403], [9.757, 2.336, 15.811], [1.464, 4.459, 10.878], [9.663, 4.213, 12.578], [5.207, 0.522, 18.311], [10.279, 10.044, 14.756], [6.96, 3.599, 17.57], [5.113, 8.542, 15.503], [4.967, 7.78, 10.223], [10.485, 9.388, 20.679], [3.383, 8.627, 15.824], [3.214, 6.141, 16.982]]}, "structure_after_r2SCAN": {"cell_angstrom": [10.5, 10.5, 30.0], "elements": "O O O O O Si Si O Si Si Si Si O O O O O O Si O O O Si O Si Si O Si Si O O O O O O Si O O O O Si O O O O Si Si Si O O O Si Si Si O O O O O O O Si O O O Si O O Si Si O O Hf O O O Hf Hf O O O O Hf O O Hf O O Hf O Hf O O O Hf O O O O O Hf Hf O O O O O O O Hf O O O O O O O Hf Hf Hf Hf O O O O O Hf O O Hf Hf O O Hf Hf O O Hf Hf O Hf Hf O O O O Ba O Ba Ba Ba O O O O Ga Ga Ba O O Ba", "tags": "00011101110100101100001110110011101000110001010010101100001001111000111112211211212111211122221112222112222221121112112221112222221211211211122111111111111111111", "positions_angstrom": [[0.65, 7.372, 8.89], [7.923, 1.244, 9.119], [8.606, 9.774, 6.106], [4.177, 1.479, 12.2], [3.273, 9.977, 10.691], [8.225, 6.42, 10.124], [7.054, 9.508, 6.549], [6.915, 5.968, 11.03], [7.876, 2.852, 9.461], [2.371, 4.469, 14.377], [3.577, 5.791, 7.481], [1.939, 7.007, 12.612], [9.646, 9.429, 8.414], [1.666, 3.479, 5.554], [8.878, 7.9, 10.384], [0.365, 2.667, 7.652], [0.417, 6.581, 12.145], [4.469, 4.828, 10.999], [6.63, 6.561, 7.284], [2.725, 1.775, 7.176], [2.504, 6.864, 6.882], [7.392, 6.573, 8.729], [2.7, 1.706, 12.954], [1.623, 1.176, 11.773], [6.091, 4.475, 11.134], [6.426, 0.661, 8.856], [5.572, 0.49, 10.169], [8.445, 3.173, 12.368], [10.016, 9.482, 6.846], [9.395, 3.806, 5.782], [8.779, 2.895, 10.759], [9.478, 5.426, 10.224], [5.387, 9.44, 12.185], [0.58, 0.2, 6.663], [6.343, 10.418, 15.174], [1.262, 1.297, 7.665], [8.175, 3.65, 8.094], [7.003, 2.709, 5.855], [6.418, 3.538, 9.843], [2.62, 3.286, 13.198], [0.353, 3.848, 6.506], [1.536, 0.612, 9.094], [5.041, 6.431, 7.573], [2.684, 0.836, 14.279], [3.737, 4.37, 6.735], [7.169, 7.554, 16.986], [5.783, 1.675, 6.164], [3.136, 2.977, 6.17], [6.87, 3.804, 12.37], [4.432, 2.27, 5.437], [8.577, 1.948, 13.312], [7.929, 3.869, 6.508], [2.9, 5.29, 10.554], [1.74, 10.562, 10.619], [6.676, 9.743, 8.122], [6.801, 7.912, 6.379], [5.627, 1.62, 7.799], [6.175, 0.134, 5.723], [2.631, 5.888, 13.51], [0.434, 5.36, 7.122], [0.163, 8.031, 6.429], [10.222, 8.519, 9.634], [0.593, 9.381, 10.679], [0.887, 4.429, 14.875], [2.023, 8.509, 13.073], [0.928, 6.899, 7.335], [2.892, 5.455, 8.913], [7.207, 5.324, 6.397], [4.625, 0.13, 11.474], [10.522, 5.144, 11.506], [2.808, 6.81, 11.154], [10.518, 6.567, 18.444], [8.751, 9.779, 20.605], [1.862, 0.98, 22.398], [10.607, 9.085, 24.409], [6.907, 2.557, 20.741], [1.716, 9.495, 14.817], [3.61, 2.397, 22.882], [8.503, 8.323, 16.425], [10.581, 10.373, 17.369], [7.111, 1.027, 24.353], [7.335, 7.778, 20.803], [10.608, 7.645, 22.885], [1.089, 7.952, 15.931], [3.978, 2.831, 20.627], [8.841, 3.307, 20.146], [5.358, 8.76, 22.595], [1.721, 8.372, 18.891], [2.256, 9.586, 20.443], [8.926, 1.127, 19.542], [5.359, 10.233, 23.984], [8.87, 6.231, 22.399], [3.609, 1.028, 24.355], [8.856, 8.757, 22.597], [0.358, 1.001, 18.934], [8.68, 3.486, 18.232], [10.183, 4.992, 20.318], [7.105, 9.086, 24.411], [5.358, 3.511, 22.592], [7.11, 6.276, 24.354], [5.359, 4.983, 23.982], [2.02, 3.141, 19.892], [7.646, 6.191, 17.754], [10.612, 6.276, 24.359], [3.609, 6.278, 24.356], [3.61, 9.087, 24.409], [8.87, 0.98, 22.399], [1.861, 6.23, 22.4], [10.611, 1.025, 24.356], [5.562, 8.377, 19.939], [5.631, 4.101, 18.348], [8.859, 3.508, 22.596], [3.247, 7.729, 20.803], [10.74, 2.513, 20.753], [4.265, 9.963, 20.184], [1.858, 8.758, 22.598], [6.798, 10.22, 20.194], [10.392, 8.329, 17.448], [3.607, 7.648, 22.884], [7.106, 7.647, 22.885], [1.859, 10.233, 23.984], [5.149, 6.476, 19.53], [2.294, 0.977, 19.594], [1.075, 2.754, 18.207], [5.364, 0.984, 22.398], [10.611, 3.836, 24.406], [8.859, 10.232, 23.984], [7.107, 3.837, 24.408], [1.862, 3.508, 22.595], [1.861, 4.982, 23.984], [8.888, 6.504, 19.859], [3.611, 3.836, 24.408], [6.25, 8.513, 18.006], [1.449, 6.545, 20.01], [7.108, 2.398, 22.883], [10.424, 7.581, 20.885], [7.254, 3.392, 15.897], [8.862, 4.982, 23.983], [5.359, 1.213, 20.063], [8.945, 8.635, 19.01], [5.531, 4.677, 20.182], [10.61, 2.395, 22.882], [5.36, 6.233, 22.398], [2.593, 5.006, 19.457], [6.081, 7.383, 15.754], [7.517, 4.998, 20.285], [8.348, 9.87, 13.666], [3.529, 4.434, 15.469], [4.945, 2.328, 15.874], [7.625, 10.848, 17.443], [9.895, 2.779, 15.733], [1.477, 4.558, 10.911], [9.619, 4.329, 12.56], [5.432, 1.273, 18.179], [10.516, 10.346, 14.554], [7.24, 4.329, 17.423], [5.281, 9.058, 15.487], [5.057, 7.866, 10.384], [10.779, 10.142, 20.512], [3.559, 8.962, 15.751], [3.473, 6.501, 16.985]]}, "run_times": ["melt and quench of 2 cells with the learned potential PET-MAD, 64 runs (161 atoms): 2,061 to 5,702 s each on 4 vCPUs (AMD EPYC, Intel Xeon).", "r²SCAN relaxation, 128 runs (161 atoms): 118 to 1,322 s each on 16 vCPUs (AMD EPYC, Intel Xeon).", "HSE06 single point, 4 runs (161 atoms): 533 to 965 s each on 16 vCPUs (AMD EPYC, Intel Xeon)."]}